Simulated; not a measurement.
{"formula": "Tl2HfSi2O7", "space_group": "P2_1/m", "property": "electric field gradients and quadrupole couplings", "method": {"name": "r²SCAN", "program": "dft", "known_error": "In our tests on 74 crystals, 83 quadrupole couplings of various elements lay typically 10% from the measured ones, and within 25% four times in five, though small ones can be far off."}, "notes": ["The gradients are for atoms at rest. Vzz is the tensor's principal value of largest size. A coupling is the size of eQVzz/h, for the isotope's tabulated quadrupole moment Q (Stone, IAEA, INDC(NDS)-0833, 2021). A site's number counts its element's sites in the structure's order.", "Spin–orbit coupling is left out, which can move the gradients at and beside Tl and Hf. In our tests it moved some heavy elements' by next to nothing, and Bi's in Bi₂Se₃ by over half.", "We haven't compared a gradient at Tl1 and Tl2 with measurement, so the known error doesn't cover it.", "The remaining notes are on the crystal's structure and ground state.", "The gap in r²SCAN is typically 20 to 30% too narrow, by our tests.", "With spin–orbit coupling a gap in r²SCAN is usually too narrow, so it needn't be nearer the real one than the gap without."], "caution": "Some of these results are doubtful; see the notes after them.", "structure": {"cell": {"a": 7.258, "b": 5.623, "c": 9.002, "beta": 107.97}, "sites": [["Tl", "2e", 0.1837, 0.25, 0.0399], ["Tl", "2e", 0.2967, 0.25, 0.4647], ["Hf", "2e", 0.7672, 0.25, 0.2394], ["Si", "2e", 0.5672, 0.25, 0.8219], ["Si", "2e", 0.9082, 0.25, 0.6686], ["O", "2e", 0.6963, 0.25, 0.6999], ["O", "2e", 0.714, 0.25, 0.9982], ["O", "2e", 0.8566, 0.25, 0.4807], ["O", "4f", 0.022, 0.0121, 0.7487], ["O", "4f", 0.4355, 0.0123, 0.7806]], "relaxed_in": "r²SCAN", "starting_structure": "a guess, made by putting other elements into another crystal's structure, and relaxing or resizing it with learned potentials"}, "values": {"sites": {"Tl1": {"Vzz_1e21_V_per_m2": 8.07, "asymmetry": 0.08}, "Tl2": {"Vzz_1e21_V_per_m2": -7.87, "asymmetry": 1.0}, "Hf": {"Vzz_1e21_V_per_m2": 7.83, "asymmetry": 0.0, "isotope": "177Hf", "quadrupole_coupling_size_MHz": 638, "highest_NQR_line_MHz": 137}, "Si1": {"Vzz_1e21_V_per_m2": 2.29, "asymmetry": 0.2}, "Si2": {"Vzz_1e21_V_per_m2": 2.24, "asymmetry": 0.01}, "O1": {"Vzz_1e21_V_per_m2": 8.29, "asymmetry": 0.12, "Vzz_axis": "at 15° to its shortest bond (to Si)", "isotope": "17O", "quadrupole_coupling_size_MHz": 5.13, "highest_NQR_line_MHz": 1.54}, "O2": {"Vzz_1e21_V_per_m2": 4.97, "asymmetry": 0.08, "Vzz_axis": "towards a neighbouring Si", "isotope": "17O", "quadrupole_coupling_size_MHz": 3.08, "highest_NQR_line_MHz": 0.921}, "O3": {"Vzz_1e21_V_per_m2": 5.06, "asymmetry": 0.1, "Vzz_axis": "towards a neighbouring Si", "isotope": "17O", "quadrupole_coupling_size_MHz": 3.13, "highest_NQR_line_MHz": 0.937}, "O4": {"Vzz_1e21_V_per_m2": 4.82, "asymmetry": 0.19, "Vzz_axis": "towards a neighbouring Si", "isotope": "17O", "quadrupole_coupling_size_MHz": 2.99, "highest_NQR_line_MHz": 0.889}, "O5": {"Vzz_1e21_V_per_m2": 5.05, "asymmetry": 0.18, "Vzz_axis": "towards a neighbouring Si", "isotope": "17O", "quadrupole_coupling_size_MHz": 3.12, "highest_NQR_line_MHz": 0.931}}}, "ground_state": {"method": "r²SCAN", "program": "dft", "energy_above_hull_meV_per_atom": 0, "magnetic_order": "none"}, "notes_on_the_results": {"notes": ["By Löwdin's projections, O1's p orbital along the axis of Vzz holds 1.59 electrons, and the two across it 1.80 each on average; O3's p orbital along the axis of Vzz holds 1.62 electrons, and the two across it 1.75 each on average; O5's p orbital along the axis of Vzz holds 1.62 electrons, and the two across it 1.75 each on average. These counts move charge from anions to cations, so they compare only between sites with like neighbours, and to about 0.03 electron. In our tests such counts followed large changes of a gradient, but not always those of about 10%.", "Where the asymmetry is near 1, Vzz's sign and axis say little."]}, "run_times": {"this_property": ["r²SCAN single point with electric field gradients (24 atoms, 120 k-points): 12 s on 16 vCPUs (Intel Xeon).", "r²SCAN single point (24 atoms, 120 k-points): 19 s on 16 vCPUs (Intel Xeon).", "Together these used 8.3 vCPU-minutes."]}}